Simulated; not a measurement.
{"step": "H in the O vacancy → the vacancy + H on a nearby anion, in a cell of charge +1", "site": "a vacancy of O", "place": "0.3 Å into the amorphous SiO₂ from interface 2, amorphous HfO₂ over amorphous SiO₂", "stack": "amorphous HfO₂ on amorphous SiO₂", "series": ["the step H in the O vacancy → the vacancy + H on a nearby anion, in a cell of charge +1, at the O vacancy of amorphous SiO₂ in a stack of amorphous HfO₂ on amorphous SiO₂, by its depth at interface 2, amorphous HfO₂ over amorphous SiO₂"], "model": "The clean cell has 225 atoms and is 11.0 × 11.0 Å in the plane. It repeats 12 Å of amorphous HfO₂ and 12 Å of amorphous SiO₂, with no vacuum. The periodic stack has 12 Å of amorphous HfO₂ and 12 Å of amorphous SiO₂, with two abrupt interfaces and no hydrogen. Both glasses were melted and quenched together, with walls to keep their cations from mixing, on the learned potential NEP89, and then annealed on the learned potential PET-MAD, while a restraint kept the layers from polarising along the normal. This one was chosen from 12 that r²SCAN relaxed, by their energies, gaps, built-in fields and odd coordinations. r²SCAN aged it by keeping whichever of 441 local disturbances lowered it, and relaxed its atoms and its period at a fixed area. It is one model of many possible local structures.", "method": "Plane-wave PAW DFT in our DFT code, with waves that fade out about a cutoff of 510 eV and end at 561, the one k-point (¼, ¼, ¼) and 0.01 eV of Gaussian smearing. A model of springs sketched routes for this step, with its possible partners and the sides from which they meet. A learned potential followed those, and proposed 4 routes. The meta-GGA r²SCAN took a single point at each one's top, and relaxed the ends of the lowest 2, with all atoms free in a fixed lattice. It ran a climbing-image nudged elastic band of five inner images on 1 of them. The screened hybrid HSE06 then relaxed that route's ends and band again. The values in the double range-separated hybrid HISS are single points on HSE06's structures. A charge's periodic images are removed by this study's own solution of Komsa and Pasquarello's model for layered dielectrics. A band edge is the bulk's in the same functional, lined up by the potential in its layer. Every functional's start, top and end were solved with a search for lower electronic states. This is one step at one site of one model, and another mechanism can be lower. The energies have no vibrations, tunnelling or temperature.", "known_errors": "Against 10 measured activation energies of H₂'s reaction with dangling bonds and of the H's loss, with zero-point terms, HSE06 was 0.35 eV off on average (16% of their size). That missed our marks, but beat predicting no change between like cases. The others' mean misses were: HISS 0.36 eV (17%), r²SCAN 0.39 eV (18%). At the Si and Ge of a channel, its barriers counted from H₂ in the gas were on average 0.33 eV too low (21%), and its energies to free an H atom 0.48 eV too high (18%). Some of the measured barriers count from H₂ dissolved in the oxide, which could move that first error by 0.1 eV (6%) either way. Those are all in Si, SiGe, SiC or SiO₂, and no other material's, passivant's or step's energy was checked. In 162 cases drawn at random, a wider search from another seed found a top over 0.1 eV lower in r²SCAN for 11, by up to 1.05 eV (65% of its barrier). In 124 cases, VASP's r²SCAN barrier on the same structures differed by 0.01 eV on average (0.9%).", "notes": ["In r²SCAN the end lies under 0.03 eV below the top, and so is hardly a minimum."], "conventions": "The reaction energy is the end's less the start's. Each is this route's own local minimum, with the reactants or the products side by side, and their lowest form can lie well under it. Atoms keep their numbers in the clean stack, but for added ones and the site's own H, which follow those, and z runs across the layers. Each near atom is given in one periodic image, so a bond may cross the cell's edge. An IAO charge is an atom's charge in our DFT code's intrinsic atomic orbitals. This thin cell's gap is wider than the bulk's, so it can hold a carrier on atoms that it would leave in a thick layer.", "bonds_in_HSE06": {"broken": ["Hf15–O187", "Si146–H226"], "formed": ["Hf37–O186", "O187–H226"]}, "barrier_eV": {"HSE06": 2.33, "HISS": 2.57, "r²SCAN": 2.35}, "reverse_barrier_eV": {"HSE06": 0.07, "HISS": 0.1, "r²SCAN": 0.02}, "reaction_energy_eV": {"HSE06": 2.26, "HISS": 2.47, "r²SCAN": 2.33}, "agreement_of_the_functionals": {"spread_of_the_barrier": "0.24 eV, or 10% of HSE06's barrier", "all_give_the_reaction_energy_one_sign": true}, "paths": {"HSE06": {"distance_along_it_angstrom": [0.0, 0.43, 0.92, 1.42, 1.88, 2.27, 2.58], "uncorrected_energy_eV": [0.0, 0.04, 0.27, 1.35, 2.33, 2.27, 2.26], "lengths_angstrom": {"Hf15–O187": [2.3, 2.33, 2.55, 2.85, 3.04, 3.04, 3.06], "Hf21–H226": [2.83, 2.81, 2.76, 2.59, 2.47, 2.51, 2.54], "Hf31–H226": [2.62, 2.53, 2.36, 2.21, 2.2, 2.35, 2.44], "Hf37–O186": [2.99, 2.88, 2.72, 2.68, 2.67, 2.66, 2.66], "Si146–H226": [1.5, 1.51, 1.52, 1.73, 2.11, 2.42, 2.56], "O187–H226": [2.56, 2.47, 2.21, 1.66, 1.14, 1.0, 0.99]}}, "r²SCAN": {"distance_along_it_angstrom": [0.0, 0.36, 0.79, 1.11, 1.5, 1.9, 2.31], "uncorrected_energy_eV": [0.0, 0.03, 0.19, 0.55, 1.69, 2.35, 2.33], "lengths_angstrom": {"Hf15–O187": [2.3, 2.33, 2.47, 2.68, 2.86, 3.02, 3.03], "Hf21–H226": [2.81, 2.8, 2.79, 2.69, 2.54, 2.47, 2.5], "Hf31–H226": [2.64, 2.56, 2.41, 2.29, 2.2, 2.22, 2.37], "Hf37–O186": [2.98, 2.89, 2.76, 2.71, 2.7, 2.69, 2.68], "Si146–H226": [1.5, 1.5, 1.51, 1.56, 1.83, 2.18, 2.45], "O187–H226": [2.56, 2.49, 2.29, 2.0, 1.55, 1.11, 1.01]}}}, "hydrogen's_vibrations_in_r²SCAN": {"moving_atoms_with_all_others_held": ["H226"], "harmonic_modes_per_cm": {"start": [865, 951, 2065], "top": [53, 1232, 1562], "end": [646, 1070, 2816]}, "note": "The top's unstable mode needs atoms that are held here, so it isn't among these, and the top's zero-point term keeps a mode too many.", "zero_point_energy_to_add_eV": {"barrier": {"H": -0.064, "D": -0.045}, "reverse_barrier": {"H": -0.104, "D": -0.074}, "reaction_energy": {"H": 0.04, "D": 0.029}}}, "rates": {"about": "Estimates as (kT/h) exp(−barrier/kT), with any zero-point term above, and with no entropy or tunnelling. They are for atoms that already lie as at that end, so the supply of a reactant isn't in them. A barrier under 0.15 eV has none, nor has a path with no top between its ends, or an end that is held or that lies over a dip. The isotope ratio is from the harmonic partition functions of the modes above. An error of 0.1 eV is a factor of 18 at 125 °C, and of 6 at 400 °C.", "forward at 125 °C": {"log10_per_second": {"HSE06": -15.8, "HISS": -18.8, "r²SCAN": -16.0}, "spread_in_decades": 3.0, "rate_over_that_with_D_for_every_moving_H": 1.4}, "forward at 400 °C": {"log10_per_second": {"HSE06": -3.8, "HISS": -5.6, "r²SCAN": -4.0}, "spread_in_decades": 1.8, "rate_over_that_with_D_for_every_moving_H": 1.2}}, "electrons_in_HSE06": {"gap of amorphous HfO₂, eV": 5.55, "start": {"iao_charges": {"H226": -0.23, "Si146": 1.6, "Hf21": 1.56, "Hf31": 1.56, "O187": -0.78}}, "top": {"iao_charges": {"H226": 0.21, "Si146": 1.2, "Hf21": 1.6, "Hf31": 1.46, "O187": -0.79}, "localised orbitals over the valence edge of amorphous HfO₂": [{"eV": 1.5, "spin": "both", "filling": 1.0, "largest_shares": {"Si146": 0.25, "H226": 0.24, "O187": 0.13, "O223": 0.08}}, {"eV": 5.49, "spin": "both", "filling": 0.0, "largest_shares": {"Hf21": 0.16, "H226": 0.06, "Hf12": 0.04, "Hf11": 0.04}}]}, "end": {"iao_charges": {"H226": 0.35, "Si146": 1.08, "Hf21": 1.57, "Hf31": 1.44, "O187": -0.77}, "localised orbitals over the valence edge of amorphous HfO₂": [{"eV": 1.77, "spin": "both", "filling": 1.0, "largest_shares": {"Si146": 0.35, "H226": 0.16, "O223": 0.08, "O118": 0.08}}, {"eV": 5.49, "spin": "both", "filling": 0.0, "largest_shares": {"Hf21": 0.16, "Hf31": 0.05, "H226": 0.04, "Hf15": 0.04}}]}}, "ends_in_HSE06": {"start": [{"atom": "H226", "bonds_angstrom": {"Si146": 1.505}}, {"atom": "Si146", "bonds_angstrom": {"H226": 1.505, "O176": 1.619, "O118": 1.622, "O223": 1.659}, "bond_angles_degrees": [100.5, 105.1, 105.8, 113.3, 113.8, 116.3]}, {"atom": "Hf21", "bonds_angstrom": {"O170": 1.972, "O102": 2.006, "O115": 2.024, "O187": 2.126, "O208": 2.216, "O62": 2.329, "O216": 2.736}}, {"atom": "Hf31", "bonds_angstrom": {"O105": 1.998, "O115": 2.062, "O103": 2.132, "O187": 2.15, "O223": 2.189, "O203": 2.273, "O89": 2.36}}, {"atom": "O187", "bonds_angstrom": {"Hf21": 2.126, "Hf31": 2.15, "Hf32": 2.175, "Hf15": 2.296}, "bond_angles_degrees": [92.2, 94.1, 99.7, 103.8, 105.6, 148.4]}], "end": [{"atom": "H226", "bonds_angstrom": {"O187": 0.985}}, {"atom": "Si146", "bonds_angstrom": {"O176": 1.654, "O118": 1.665, "O223": 1.741}, "bond_angles_degrees": [106.5, 108.1, 110.1]}, {"atom": "Hf21", "bonds_angstrom": {"O170": 1.975, "O115": 2.019, "O102": 2.028, "O208": 2.189, "O62": 2.212, "O187": 2.252}}, {"atom": "Hf31", "bonds_angstrom": {"O105": 1.999, "O115": 2.082, "O223": 2.119, "O103": 2.168, "O203": 2.267, "O187": 2.313, "O89": 2.479}}, {"atom": "O187", "bonds_angstrom": {"H226": 0.985, "Hf32": 2.209, "Hf21": 2.252, "Hf31": 2.313}, "bond_angles_degrees": [85.6, 95.3, 98.1, 100.7, 111.6, 148.2]}]}, "near_atoms_in_HSE06_angstrom": {"start": {"H226": [-0.49, 0.3, -0.74], "O187": [0.25, -1.02, 1.33], "Si146": [-1.71, 0.99, -1.28], "Hf31": [-1.47, 0.23, 1.68], "Hf21": [-0.45, -2.44, -0.08], "O115": [-2.05, -1.38, 0.54], "O203": [0.41, 1.45, 2.09], "O223": [-2.47, 1.41, 0.14], "Hf32": [1.93, 0.03, 2.23], "O170": [1.42, -2.53, -0.71], "O118": [-2.52, -0.13, -2.12], "O176": [-1.15, 2.26, -2.12], "O54": [3.32, -0.69, 0.49], "O175": [1.49, 2.27, -2.21], "O103": [-1.2, -0.94, 3.44], "O63": [2.12, -2.13, 2.48], "O62": [-1.89, -2.74, -1.89], "O102": [-0.21, -3.68, 1.48], "O105": [-2.25, 1.5, 3.01], "Hf15": [0.06, -2.45, 3.11], "O89": [-3.56, -0.62, 2.38], "O186": [1.55, -0.26, 4.14], "O208": [-0.49, -4.49, -0.94], "O216": [-2.67, -4.01, 0.2], "Si150": [-2.08, -4.3, -1.25], "Hf2": [-2.57, 0.04, 4.61], "Hf16": [0.64, -5.49, 0.46], "Hf37": [2.99, -2.86, 4.43]}, "top, those over 0.1 Å from the start": {"H226": [0.0, 0.0, 0.0], "O187": [0.44, -0.68, 0.8], "Si146": [-1.54, 0.89, -1.13], "Hf31": [-1.48, 0.31, 1.6], "Hf21": [-0.37, -2.43, -0.21], "O115": [-1.9, -1.57, 0.79], "O223": [-2.58, 1.39, 0.14], "O170": [1.55, -2.65, -0.65], "O118": [-2.39, -0.19, -2.07], "O176": [-1.08, 2.2, -2.02], "O103": [-1.05, -0.86, 3.36], "O63": [1.92, -2.07, 2.42], "O102": [-0.12, -3.62, 1.39], "Hf15": [-0.09, -2.57, 3.13], "O186": [1.73, -0.26, 4.23], "O216": [-2.72, -4.17, 0.28], "Si150": [-2.09, -4.37, -1.18], "Hf37": [2.86, -2.67, 4.42]}, "end, those over 0.1 Å from the start": {"H226": [0.48, -0.04, 0.06], "O187": [0.54, -0.66, 0.82], "Si146": [-1.57, 0.86, -1.18], "Hf31": [-1.41, 0.34, 1.56], "Hf21": [-0.38, -2.4, -0.26], "O115": [-1.84, -1.57, 0.86], "O223": [-2.58, 1.38, 0.14], "Hf32": [1.97, 0.06, 2.34], "O170": [1.53, -2.63, -0.68], "O176": [-1.12, 2.19, -2.05], "O103": [-0.99, -0.84, 3.34], "O63": [1.93, -2.06, 2.45], "O102": [-0.1, -3.6, 1.35], "Hf15": [-0.09, -2.58, 3.11], "O186": [1.78, -0.25, 4.29], "O216": [-2.72, -4.14, 0.28], "Hf2": [-2.52, 0.02, 4.53], "Hf37": [2.86, -2.68, 4.44]}}, "run_times": ["r²SCAN relaxation in our DFT code (225 atoms): 109 s on 16 vCPUs (AMD EPYC).", "r²SCAN single point with a search for lower states in our DFT code, 4 runs (225 atoms): 203 to 390 s each on 16 vCPUs (AMD EPYC, Intel Xeon).", "sketches of the reaction's routes from a model of springs: 4 s on 2 vCPUs (AMD EPYC).", "searches for saddles and their ends with a learned potential, and not DFT (225 atoms): 23 s on one shared H100.", "r²SCAN single point in our DFT code, 4 runs (225 atoms): 86 to 93 s each on 16 vCPUs (AMD EPYC 9755).", "r²SCAN relaxation of a reaction's end in our DFT code, 4 runs (225 atoms): 129 to 292 s each on 16 vCPUs (AMD EPYC, AMD EPYC 9755, Intel Xeon).", "r²SCAN elastic band in our DFT code (225 atoms): 1,579 s on 16 vCPUs (AMD EPYC 9755).", "HSE06 relaxation in our DFT code (225 atoms): 633 s on 16 vCPUs (AMD EPYC).", "HSE06 single point with a search for lower states in our DFT code (225 atoms): 48 s on one H200.", "HSE06 relaxation of a reaction's end in our DFT code, 2 runs (225 atoms): 578 to 965 s each on 16 vCPUs (AMD EPYC, Intel Xeon).", "HSE06 elastic band in our DFT code (225 atoms): 2,318 s on 32 vCPUs (AMD EPYC).", "HSE06 single point with a search for lower states in our DFT code, 3 runs (225 atoms): 912 to 1,123 s each on 32 vCPUs (AMD EPYC).", "HISS single point with a search for lower states in our DFT code, 3 runs (225 atoms): 1,022 to 1,508 s each on 32 vCPUs (AMD EPYC).", "HISS single point with a search for lower states in our DFT code (225 atoms): 75 s on one H200.", "r²SCAN displacements of hydrogen in our DFT code, 3 runs (225 atoms): 200 to 413 s each on 16 vCPUs (AMD EPYC, Intel Xeon)."]}